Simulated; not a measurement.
{"formula": "Mn2O3Br", "space_group": "Pnma", "property": "refractive index and optical absorption", "method": {"name": "r²SCAN+U by independent particles, moved to HSE06's gap, without excitons, local fields, phonons or spin–orbit coupling", "program": "dft", "known_error": "We have no test on magnets, and in our tests on 54 other crystals with direct gaps over 1.2 eV, it missed the refractive index measured below the gap by 3% on average."}, "notes": ["The onsets share the error of HSE06's gap. In our tests on 44 magnetic insulators of 3d metals, HSE06 missed the measured gap, mostly an edge of absorption, by 0.7 eV on average, and was usually too wide.", "Coordinates of k are in the reciprocal axes of the conventional cell.", "The remaining notes are on the crystal's structure and ground state.", "In our tests on oxides, the gap in r²SCAN with a U missed measured ones by 0.5 eV on average, and was about as often too wide as too narrow.", "r²SCAN+U can choose the wrong magnetic order, or give one to a crystal that really has none."], "caution": "Some of these results are doubtful; see the notes after them.", "structure": {"cell": {"a": 5.851, "b": 6.703, "c": 8.382}, "sites": [["Mn", "4a", 0, 0, 0], ["Mn", "4c", 0.1761, 0.25, 0.2492], ["O", "4c", 0.1704, 0.25, 0.0245], ["O", "8d", 0.0667, 0.5652, 0.7776], ["Br", "4c", 0.1457, 0.25, 0.5443]], "relaxed_in": "r²SCAN+U (U = 1.7 eV on Mn)", "starting_structure": "a calculated one from the Materials Project"}, "values": {"refractive_index_at_long_wavelengths": 2.52, "electronic_permittivity": 6.35, "refractive_index_at_589_nm": 2.84, "refractive_index_at_589_nm_by_polarisation": {"along a": 2.9, "along b": 2.69, "along c": 2.94}, "birefringence_at_long_wavelengths": 0.204, "birefringence_at_589_nm": 0.247, "abbe_number": null, "onset_of_direct_absorption_at_1_per_μm_eV": 1.85, "onset_above_band_gap_eV": 0.25, "onset_of_direct_absorption_at_10_per_μm_eV": 2.95, "direct_absorption_at_589_nm_per_μm": 2.8, "efficiency_of_an_ideal_solar_cell_0.5_μm_thick_by_direct_absorption_percent": 22.3}, "ground_state": {"method": "r²SCAN+U", "program": "dft", "energy_above_hull_meV_per_atom": 155, "magnetic_order": "antiferromagnetic"}, "notes_on_the_results": {"notes": ["Every transition is moved up by 0.89 eV, which makes the least direct gap 1.68 eV, as in HSE06. The band gap in HSE06 is 1.60 eV, and without phonons nothing is absorbed between the two.", "The transition across r²SCAN+U's least direct gap, at a point near k = (0, 0.23, 0), is forbidden or nearly so: its Kane energy 2|p|²/m is under 0.01 eV. The first transition at that point whose mean Kane energy is 1 eV or more lies 2.45 eV higher.", "Some polarisation reaches 1 per μm at 1.77 eV, and at 2.30 eV all of them do, a spread of 0.54 eV. By axis, it is first reached at 1.77 eV along a, 1.92 eV along b and 2.30 eV along c.", "Up to 9 eV, the mean ε₂, smoothed by 0.1 eV, has peaks of 7.1 at 4.4 eV and 6.7 at 5.8 eV.", "Light of 589 nm lies above the direct gap, so the index there is the real part of a complex one, which we haven't tested and which can change fast with the wavelength. The mean index rises by 0.0928 from 656 to 486 nm, for an Abbe number of 19.9, which doesn't count, since the crystal absorbs at or near those wavelengths.", "Sunlight (AM1.5G) offers 25.4 mA/cm² above the band gap of 1.60 eV, of which a film 500 nm thick on a mirror, with no reflection at its front, absorbs 18.7 by direct transitions. With only the radiative loss of a perfect absorber with that gap, a film's efficiency would be 22.3%. That is as uncertain as the absorption near the edge.", "The shift exceeds the gap that it corrects, so the strength of the absorption near the edge is uncertain. Where that absorption is strong, the index is uncertain too, even at long wavelengths. In a magnet one shift for all transitions is crude, and those within an ion's own shell, which colour many such crystals, are missing."]}, "run_times": {"this_property": ["HSE06 single point with band energies (24 atoms, 24 k-points, bands at 6 k-points, spin-polarised): 79 s on 16 vCPUs (AMD EPYC).", "r²SCAN+U single point with independent-particle optics, 2 runs (24 atoms, 120 k-points, spin-polarised): 71 s (1 k-point for the optics, 71 empty bands) and 27 min (111 empty bands, k·p interpolation between the k-points) on 16 vCPUs (AMD EPYC).", "Together these used 7.9 vCPU-hours."]}}